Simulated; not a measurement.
{"formula": "CaNi5", "space_group": "P6/mmm", "property": "surface energy and work function", "of": {"face": "(1 0 -1 1)", "termination": "half a plane of Ni, with Ni at 0.48 Å and CaNi2 at 1.43 Å beneath it as cut"}, "method": {"name": "r²SCAN on a slab", "program": "dft", "known_error": "In our r²SCAN tests on four faces of Fe and Ni, work functions were 0.25 to 1.0 eV too low, and Fe's mean surface energy matched measurement; other magnets' are untested."}, "notes": ["The slab was started in the crystal's magnetic order, and no other was tried at the face.", "The surface stress is rough: in our test on one face of a metal, it went from 0.8 to 1.9 N/m with the mesh and the thickness.", "The moments are sizes, for each element's outermost atoms, however deep those lie. Each is within a sphere whose radius is about 0.4 of its atom's shortest bond, so a change in that bond at the face changes the value by that alone.", "The cut leaves half of one plane on each side, and a face that ends in a whole plane can have very different values.", "The cut breaks 35.6 Ni–Ni (2.40 to 2.82 Å) and 28.5 Ca–Ni (2.82 to 3.12 Å) bonds per nm², for the two new faces together.", "The slab is bare and stoichiometric. A learned potential (PET-OMat) chose its cut and starting positions, from which r²SCAN relaxed it. A reconstruction may have been missed, and no other thickness was tried.", "The remaining notes are on the crystal's structure and ground state.", "r²SCAN can give a metal moments that are too large, or that the real one lacks, and can choose the wrong order."], "structure": {"cell": {"a": 4.885, "c": 3.887}, "sites": [["Ca", "1a", 0, 0, 0], ["Ni", "2c", "1/3", "2/3", 0], ["Ni", "3g", 0.5, 0, 0.5]], "relaxed_in": "r²SCAN", "starting_structure": "a calculated one from the Materials Project", "slab": {"atoms": 48, "thickness_A": 11.4, "surface_cell": {"a": 6.24, "b": 9.31, "gamma": 74.9}}}, "values": {"surface_energy_J_per_m2": 1.98, "work_function_eV": 4.07, "tensile_surface_stress_averaged_over_directions_N_per_m": 0.8, "outer_atoms_move_out_from_slab_middle_A": {"Ni": -0.11}, "moment_within_spheres_of_topmost_atoms_μB": {"Ni": 0.81}, "their_moment_within_spheres_in_the_crystal_μB": {"Ni": 0.62}}, "ground_state": {"method": "r²SCAN", "program": "dft", "energy_above_hull_meV_per_atom": 1, "magnetic_order": "ferromagnetic"}, "notes_on_the_results": {"notes": ["Another cut of this face gives 1.9 J/m², as the mean of its two sides.", "Another cut of this face gives 1.91 J/m², as the mean of its two sides."]}, "run_times": {"this_property": ["The learned potential PET-OMat, first guess at the structure, which DFT may not use (6 atoms): 10 s on 4 vCPUs (Intel Xeon).", "The learned potential PET-OMat, screening and relaxations of candidate slabs, 3 runs (at most 96 atoms): from 41 s (1 face) to 2.6 min (12 faces) on 16 vCPUs (Intel Xeon), summing to 4.1 min.", "r²SCAN relaxation in a fixed cell, 5 runs (spin-polarised, cell with vacuum): from 29 s (18 atoms, 64 k-points, 4 steps) to 7.7 min (48 atoms, 24 k-points, 4 steps) on 16 vCPUs (AMD EPYC), summing to 16 min.", "r²SCAN single point, 7 runs (spin-polarised): from 30 s (18 atoms, 144 k-points, cell with vacuum) to 9.9 min (48 atoms, 54 k-points, cell with vacuum) on 16 vCPUs (AMD EPYC), summing to 24 min.", "r²SCAN single point, 2 runs (6 atoms, spin-polarised): 25 s (2,448 k-points) and 89 s (2,688 k-points) on 4 vCPUs (AMD EPYC).", "Together these used 12 vCPU-hours.", "These runs were for 5 cuts of its faces together."]}}